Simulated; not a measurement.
{"formula": "Ba2Mn3As2O2", "space_group": "I4/mmm", "property": "surface energy and work function", "of": {"face": "(0 0 1)", "terminations": ["half a plane of Ba, with MnO2 at 1.78 Å beneath it as cut", "half a plane of Ba, with As at 1.75 Å beneath it as cut"]}, "method": {"name": "r²SCAN on a slab", "program": "dft", "known_error": "In our r²SCAN tests on four faces of Fe and Ni, work functions were 0.25 to 1.0 eV too low, and Fe's mean surface energy matched measurement; other magnets' are untested."}, "notes": ["Those differ slightly, which adds to the error of any difference between the runs, and can by itself fail a check.", "The slab was started in the crystal's magnetic order, and no other was tried at the face.", "The surface stress is rough: in our test on one face of a metal, it went from 0.8 to 1.9 N/m with the mesh and the thickness.", "The moments are sizes, for each element's outermost atoms, however deep those lie. Each is within a sphere whose radius is about 0.4 of its atom's shortest bond, so a change in that bond at the face changes the value by that alone.", "The cut leaves half of one plane on each side, and a face that ends in a whole plane can have very different values.", "The slab's two sides differ, so its energy and stress are their means, and any pair of numbers is in the order of the terminations.", "The slab is bare and stoichiometric. A learned potential (PET-OMat) chose its cut and starting positions, from which r²SCAN relaxed it, with its middle held. A reconstruction may have been missed, and no other thickness was tried.", "The remaining notes are on the crystal's structure and ground state.", "r²SCAN can give a metal moments that are too large, or that the real one lacks, and can choose the wrong order.", "r²SCAN's large moments on Mn made several metals' volumes over 5% too large in our tests."], "caution": "The crystal's structure or ground state is in some doubt; see the notes after the results.", "structure": {"cell": {"a": 4.213, "c": 19.961}, "sites": [["Ba", "4e", 0, 0, 0.411], ["Mn", "2a", 0, 0, 0], ["Mn", "4d", 0, 0.5, 0.25], ["As", "4e", 0, 0, 0.1766], ["O", "4c", 0, 0.5, 0]], "relaxed_in": "r²SCAN", "starting_structure": "a calculated one from the Materials Project", "slab": {"atoms": 36, "thickness_A": 20.0, "surface_cell": {"a": 5.96, "b": 5.96, "gamma": 89.9}}}, "values": {"mean_surface_energy_J_per_m2": 0.86, "work_function_eV": [2.0, 1.52], "mean_tensile_surface_stress_averaged_over_directions_N_per_m": 0.7, "outer_atoms_move_out_from_slab_middle_A": [{"Ba": -0.21}, {"Ba": -0.37}], "moment_within_spheres_of_topmost_atoms_μB": [{"Mn": 3.94}, {"Mn": 3.96}], "their_moment_within_spheres_in_the_crystal_μB": [{"Mn": 3.97}, {"Mn": 3.96}]}, "ground_state": {"method": "r²SCAN", "program": "dft", "energy_above_hull_meV_per_atom": 0, "magnetic_order": "antiferromagnetic"}, "notes_on_the_results": {"notes": ["The cut breaks 11.3 Ba–As (3.45 Å) and 11.3 Ba–O (2.75 to 2.76 Å) bonds per nm², for the two new faces together.", "Another cut of this face gives 1.14 J/m², as the mean of its two sides.", "The remaining notes are on the crystal's structure and ground state.", "In its magnetic order, a distortion shifts atoms by up to 0.01 Å, which is averaged out in the structure that is given."]}, "run_times": {"this_property": ["The learned potential PET-OMat, first guess at the structure, which DFT may not use (18 atoms): 11 s on 4 vCPUs (AMD EPYC).", "The learned potential PET-OMat, screening and relaxations of candidate slabs, 5 runs: from 47 s (at most 96 atoms, 1 face) to 1.8 min (at most 96 atoms, 12 faces) on 16 vCPUs, summing to 5.1 min.", "r²SCAN relaxation in a fixed cell, 2 runs (spin-polarised, cell with vacuum, 6 steps): 65 s (18 atoms, 81 k-points) and 12 min (72 atoms, 14 k-points) on 16 vCPUs (AMD EPYC).", "r²SCAN relaxation in a fixed cell, 2 runs (72 atoms, 14 k-points, spin-polarised, cell with vacuum, 7 steps): 6.2 to 7.9 min each on 32 vCPUs (AMD EPYC).", "r²SCAN single point, 6 runs (spin-polarised): from 50 s (18 atoms, 676 k-points) to 13 min (72 atoms, 30 k-points, cell with vacuum) on 16 vCPUs (AMD EPYC), summing to 20 min.", "r²SCAN single point, 2 runs (72 atoms, 30 k-points, spin-polarised, cell with vacuum): 5.9 to 10 min each on 32 vCPUs (AMD EPYC).", "r²SCAN relaxation in a fixed cell (36 atoms, 49 k-points, spin-polarised, cell with vacuum, 6 steps): 37 min on 16 vCPUs (AMD EPYC).", "r²SCAN single point (36 atoms, 100 k-points, spin-polarised, cell with vacuum): 23 min on 16 vCPUs (AMD EPYC).", "Together these used 42 vCPU-hours.", "These runs were for 5 cuts of its faces together."]}}